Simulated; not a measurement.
{"formula": "TiTa2O6", "space_group": "P4_2/mnm", "property": "altermagnetism and spin splitting", "method": {"name": "r²SCAN+U (U = 1.4 eV on Ti)", "program": "dft", "known_error": "Its classing of a given order agreed with a second analysis for all 137 antiferromagnets in our tests, so it is as sure as the calculated order and structure."}, "notes": ["These values belong to the calculated collinear order, which may well not be the real one, and another order would have others.", "In the calculated order, spins are opposed in half of the Ti–Ti pairs at 4.81 Å and in half at 5.70 Å. The real crystal's pattern can be another.", "The values leave out spin–orbit coupling.", "The remaining notes are on the crystal's structure and ground state.", "r²SCAN+U can choose the wrong magnetic order, or give one to a crystal that really has none.", "A U can give moments to a compound with one d electron that really has none, as it does the metal SrVO₃, and VO₂, whose ions really pair."], "structure": {"cell": {"a": 4.814, "c": 9.145}, "sites": [["Ti", "2a", 0, 0, 0], ["Ta", "4e", 0, 0, 0.3292], ["O", "4f", 0.3139, 0.3139, 0], ["O", "8j", 0.2924, 0.2924, 0.3227]], "relaxed_in": "r²SCAN+U (U = 1.4 eV on Ti)", "starting_structure": "a calculated one from the Alexandria database"}, "values": {"is_altermagnet": false, "largest_spin_moment_within_a_sphere_μB": 1.15, "best_other_order_less_best_altermagnet_meV_per_magnetic_atom": -21}, "ground_state": {"method": "r²SCAN+U", "program": "dft", "energy_above_hull_meV_per_atom": 18, "magnetic_order": "antiferromagnetic"}, "notes_on_the_results": {"notes": ["It isn't an altermagnet, since a translation takes one spin's atoms to the other's, which makes the two spins' bands the same at every k-point. Of the orders that were searched, the best altermagnet lies 21 meV per Ti higher. That compares the best order of each sort on the structure and k-points of the search's rougher runs, and so leaves out what each gains by relaxing."]}}